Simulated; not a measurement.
{"formula": "Mg6Rh2Pd", "space_group": "P-3m1", "property": "electric field gradients and quadrupole couplings", "method": {"name": "r²SCAN", "program": "our DFT code", "known_error": "In our tests on 74 crystals, 83 quadrupole couplings of various elements lay typically 10% from the measured ones, and within 25% four times in five, though small ones can be far off."}, "notes": ["The gradients are for atoms at rest. Vzz is the tensor's principal value of largest size. A coupling is the size of eQVzz/h, for the isotope's tabulated quadrupole moment Q (Stone, IAEA, INDC(NDS)-0833, 2021). A site's number counts its element's sites in the structure's order.", "The gradient at Pd is what is left of large parts that cancel. In our repeats of gradients over 0.3 × 10²¹ V/m² that passed our other checks, our DFT code's and VASP's sizes differed by over a quarter at 3 of 36 sites of Pd and 12 of 55 of Pt."], "caution": "Some of these results are doubtful; see the notes after them.", "values": {"sites": {"Mg1": {"Vzz_1e21_V_per_m2": 1.26, "asymmetry": 0.0, "Vzz_axis": "along c (towards a neighbouring Pd)", "isotope": "25Mg", "quadrupole_coupling_size_MHz": 6.06, "highest_NQR_line_MHz": 1.82}, "Mg2": {"Vzz_1e21_V_per_m2": 0.51, "asymmetry": 0.0, "Vzz_axis": "along c (along its bonds to Mg and Rh)", "isotope": "25Mg", "quadrupole_coupling_size_MHz": 2.47, "highest_NQR_line_MHz": 0.74}, "Mg3": {"Vzz_1e21_V_per_m2": -1.12, "asymmetry": 0.0, "Vzz_axis": "along c (along its bonds to Mg and Rh)", "isotope": "25Mg", "quadrupole_coupling_size_MHz": 5.38, "highest_NQR_line_MHz": 1.61}, "Rh": {"Vzz_1e21_V_per_m2": -1.2, "asymmetry": 0.0}, "Pd": {"Vzz_1e21_V_per_m2": 1.24, "asymmetry": 0.0, "isotope": "105Pd", "quadrupole_coupling_size_MHz": 19.8, "highest_NQR_line_MHz": 5.94}}}, "structure": {"cell": {"a": 4.525, "c": 8.486}, "sites": [["Mg", "2c", 0, 0, 0.2999], ["Mg", "2d", "1/3", "2/3", 0.0935], ["Mg", "2d", "1/3", "2/3", 0.4366], ["Rh", "2d", "1/3", "2/3", 0.7613], ["Pd", "1a", 0, 0, 0]], "relaxed_in": "r²SCAN", "starting_structure": "a calculated one from the Alexandria database"}, "ground_state": {"method": "r²SCAN", "program": "our DFT code", "energy_above_hull_meV_per_atom": 26, "magnetic_order": "none"}, "notes_on_the_results": {"notes": ["At Rh and Pd, a coarser mesh of k-points may change the gradient by up to a quarter, or by 0.04 × 10²¹ V/m² where it is small."]}, "run_times": {"this_property": ["Our DFT code, r²SCAN single point with electric field gradients, 2 runs (9 atoms): 7 s (1,536 k-points) and 14 s (3,087 k-points) on 16 vCPUs (AMD EPYC)."]}}